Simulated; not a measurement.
{"formula": "CeRu2Al10", "space_group": "Cmcm", "property": "magnetic ground state among collinear orders", "method": {"name": "r²SCAN", "program": "dft", "known_error": "On compounds of Ce, Yb and the actinides in our tests, it told rightly whether a magnet has a net moment or is an antiferromagnet in 29 of 41, and gave moments to 30 of 43 that have no magnetic order."}, "notes": ["The moments are spins alone, and a site's is that within a sphere whose radius is about 0.4 of its atom's shortest bond.", "r²SCAN leaves the 4f electron of trivalent Ce at the Fermi level, which can make an insulator a metal. A partly filled 4f shell has several states in r²SCAN, and a calculation can end in one that is up to 0.1 eV per atom above the lowest.", "r²SCAN can give a metal moments that are too large, or that the real one lacks, and can choose the wrong order.", "The moment on Ce is the spin alone, without the orbital moment, which opposes the spin and is usually larger."], "caution": "Some of these results are doubtful; see the notes after them.", "values": {"magnetic_order": "antiferromagnetic", "kind_of_order_is_decided_in_this_method": true, "net_moment_μB_per_formula_unit": 0.0, "site_moments_μB": {"Ce": [0.8, -0.8]}, "list_of_orders": [{"order": "the ground state's order (spins opposed in half of the Ce–Ce pairs at 5.21 Å and all at 6.84 Å)", "energy_meV_per_magnetic_atom": -24}, {"order": "spins opposed in all of the Ce–Ce pairs at 5.21 Å and all at 6.84 Å", "energy_meV_per_magnetic_atom": -19.3}, {"order": "spins opposed in half of the Ce–Ce pairs at 5.21 Å and none at 6.84 Å", "energy_meV_per_magnetic_atom": -16.2}, {"order": "spins opposed in all of the Ce–Ce pairs at 5.21 Å and none at 6.84 Å", "energy_meV_per_magnetic_atom": -11.7}, {"order": "parallel spins", "energy_meV_per_magnetic_atom": 0}]}, "structure": {"cell": {"a": 9.054, "b": 10.264, "c": 9.118}, "sites": [["Ce", "4c", 0, 0.1228, 0.25], ["Ru", "8d", 0.25, 0.25, 0], ["Al", "8e", 0.2276, 0, 0], ["Al", "8f", 0, 0.1611, 0.601], ["Al", "8f", 0, 0.3776, 0.0517], ["Al", "8g", 0.1488, 0.6299, 0.25], ["Al", "8g", 0.2276, 0.3647, 0.25]], "relaxed_in": "r²SCAN", "starting_structure": "a measured one from the Crystallography Open Database"}, "measured": ["The measured magnetic order of its Ce atoms is antiferromagnetic, by neutron scattering, at low temperature (quoted by Robert et al., arXiv:1408.6780, 2014).", "The measured ordered moment of its Ce atoms is 0.34 μB (quoted by Adroja et al., arXiv:1306.0223, 2013). In Ce the orbital moment opposes the spin and is often the larger, so the measured moment can't be compared with a calculated spin, and any nearness of the two is chance.", "A real order can be non-collinear, or repeat over a longer distance than any of the few arrangements that are calculated.", "An ordered moment that is measured by neutrons includes the orbital part, and in an antiferromagnet is lowered by zero-point fluctuations of the spins, while a calculated one is the spin within a sphere."], "ground_state": {"method": "r²SCAN", "program": "dft", "energy_above_hull_meV_per_atom": 0}, "notes_on_the_results": {"notes": ["By their coarse meshes of k-points, the list's energies can be several meV off.", "Spins are opposed in half of the Ce–Ce pairs at 5.21 Å and in all at 6.84 Å.", "This is the lowest state found from ten collinear starts. The list's distances and energies, per Ce, are from rougher runs with fewer k-points, on the structure to which parallel spins first relaxed. With the two compared states relaxed and with the full k-points, this state lies 8.9 meV per Ce below parallel spins. The list leaves out further states, from −11.0 up.", "Parallel spins gain 14.9 meV per Ce by a distortion that changes the crystal's symmetry, to which an opposed order led, and the comparison allows for that. Much of that gain may come from another filling of the f orbitals, and not from the atoms' moves."]}}